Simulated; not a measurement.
{"material": "Ti(0001) on ZrSiO₄(101) (zircon structure)", "family": "metal films on ceramics with which they would react", "design": {"metal": "Ti(0001)", "substrate": "ZrSiO4(101)"}, "interface": "Ti(0001) on ZrSiO₄(101) (zircon structure)", "metal_structure": "hcp", "model": "A clean film on a clean face, at 0 K. It is strained to a common cell with at least six of its atoms to a layer, and never to a smaller one or a multiple of that, even where the two lattices match, so it usually meets the face at many different sites. The work of adhesion is the work to part them, or twice the metal's surface energy if that is less. The contact angle follows from it by the Young–Dupré equation.", "method": "r²SCAN+rVV10 with PAW at 450 eV, in the DFT code. The learned potential PET-MAD searched for the face's reconstruction and the film's placing, and DFT relaxed the lowest that it found, with the ceramic's lower half held and the film's outer layers rigid. There is no dipole correction. Each material's crystal and surface energy, and an insulator's band edges, were calculated once beforehand, and aren't among this design's timed runs.", "check_against_measurements": {"summary": "This method failed its check. On 45 pairs that would react, changes in the work of adhesion were 1.3 J/m² from those of liquid drops, mostly read at second hand, where 0.45 was allowed and predicting none gives 0.94. Under half of the large changes had the right sign. The drops' works were divided by 0.78, for temperature. A real drop lies on the products of its reaction, while this film lies on the unreacted crystal. The angle was not scored, and the height and any barrier are unchecked.", "properties": {}}, "work_of_adhesion_J_per_m2": 2.4, "work_to_part_J_per_m2": 2.4, "work_to_part_before_sides_relax_J_per_m2": 3.75, "work_to_part_by_PET_MAD_J_per_m2": 2.34, "given_back_as_sides_relax_J_per_m2": {"film": 0.51, "ceramic": 0.84}, "contact_angle_degrees": 90, "metal_surface_energy_J_per_m2": 2.4, "ceramic_surface_energy_mean_of_both_faces_J_per_m2": 1.92, "first_layer_above_highest_ceramic_atom_angstrom": 1.9, "first_layer_to_nearest_ceramic_atom": {"Ti–Zr": {"least_angstrom": 2.54, "mean_angstrom": 3.03, "film_atoms": 8, "film_atoms_near_the_least": 3, "near_means_within_angstrom": 0.35}, "Ti–O": {"least_angstrom": 2.06, "mean_angstrom": 2.48, "film_atoms": 8, "film_atoms_near_the_least": 6, "near_means_within_angstrom": 0.35}, "Ti–Si": {"least_angstrom": 2.95, "mean_angstrom": 3.53, "film_atoms": 8, "film_atoms_near_the_least": 5, "near_means_within_angstrom": 0.35}}, "in_the_top_angstrom_of_a_cell_of_the_bare_face": "4 O, 1 Zr and 1 Si", "area_angstrom2": 58.9, "film_principal_strains": [0.0516, -0.0572], "angle_as_laid_between_film_shortest_in_plane_bond_and_face_shortest_repeat_degrees": 0.0, "k_mesh": [5, 3, 1], "electron_barrier_with_HSE06_edges_eV": 1.74, "ceramic_HSE06_gap_on_its_mesh_eV": 6.51, "barrier_range_over_the_middle_atoms_eV": 0.76, "barrier_definition": "The bulk's HSE06 conduction edge, lined up on the electrostatic potential at the slab's middle atoms, less the slab's r²SCAN+rVV10 Fermi level. The range is the span of those atoms' line-ups. That span is between single sites of a thin, relaxed slab, and isn't the mean's error. In 173 test designs the innermost atoms alone moved the mean by at most about 0.25 eV.", "bulk_HSE06_and_r2SCAN_edges_seconds_on_16_CPUs": 24, "structure_relaxed_by_PET_MAD": {"cell_angstrom": [[5.548, 0.0, 0.0], [2.322, 10.616, 0.0], [0.0, 0.0, 27.23]], "elements": ["Zr", "Zr", "O", "O", "O", "O", "O", "O", "O", "O", "Si", "Si", "Si", "Si", "O", "O", "O", "O", "O", "O", "O", "O", "Zr", "Zr", "Zr", "Zr", "O", "O", "O", "O", "O", "O", "O", "O", "Si", "Si", "Si", "Si", "O", "O", "O", "O", "O", "O", "O", "O", "Zr", "Zr", "Ti", "Ti", "Ti", "Ti", "Ti", "Ti", "Ti", "Ti", "Ti", "Ti", "Ti", "Ti", "Ti", "Ti", "Ti", "Ti", "Ti", "Ti", "Ti", "Ti", "Ti", "Ti", "Ti", "Ti", "Ti", "Ti", "Ti", "Ti", "Ti", "Ti", "Ti", "Ti"], "positions_angstrom": [[0.808, 1.458, 5.588], [4.743, 6.766, 5.588], [1.8, 3.21, 5.5], [5.735, 8.518, 5.5], [3.356, 5.307, 5.5], [7.29, 10.615, 5.5], [4.733, 2.661, 5.89], [3.12, 7.969, 5.89], [2.374, 0.297, 6.271], [6.309, 5.605, 6.271], [2.102, 4.612, 6.243], [6.036, 9.92, 6.243], [4.793, 2.616, 7.475], [3.18, 7.924, 7.475], [0.576, 1.629, 7.636], [4.51, 6.937, 7.636], [2.226, 4.519, 7.909], [6.161, 9.827, 7.909], [3.516, 2.037, 8.271], [1.903, 7.345, 8.271], [4.976, 4.005, 8.271], [3.363, 9.313, 8.271], [2.096, 0.502, 8.592], [6.031, 5.81, 8.592], [3.202, 3.774, 9.622], [7.184, 9.068, 9.633], [0.382, 0.229, 10.209], [4.274, 5.556, 10.141], [1.808, 2.204, 10.097], [5.764, 7.536, 10.063], [1.407, 5.086, 10.297], [5.474, 10.399, 10.313], [4.751, 2.619, 10.739], [3.191, 7.963, 10.721], [0.524, 1.675, 10.952], [4.476, 6.984, 10.874], [1.532, 4.974, 11.904], [5.648, 10.239, 11.895], [2.758, 3.921, 11.825], [6.846, 9.174, 11.957], [0.652, 1.674, 12.63], [4.685, 6.953, 12.527], [5.822, 4.406, 12.813], [4.448, 9.646, 12.811], [3.624, 0.909, 12.85], [1.977, 6.286, 12.724], [4.193, 2.931, 12.818], [2.883, 8.223, 12.88], [10.328, 5.707, 14.31], [7.475, 5.966, 14.744], [5.575, 8.424, 14.347], [8.326, 8.539, 15.398], [7.19, 11.173, 14.645], [9.972, 11.109, 14.371], [8.786, 13.745, 14.51], [11.488, 13.895, 15.356], [5.91, 4.576, 16.843], [8.641, 4.926, 17.165], [7.049, 7.341, 17.205], [10.04, 7.204, 16.905], [8.486, 10.196, 17.151], [11.25, 9.888, 16.718], [9.788, 12.6, 16.974], [7.094, 12.566, 17.171], [10.117, 5.84, 19.417], [7.343, 5.84, 19.417], [5.843, 8.494, 19.417], [8.617, 8.494, 19.417], [7.117, 11.148, 19.417], [9.891, 11.148, 19.417], [8.391, 13.802, 19.417], [11.165, 13.802, 19.417], [5.994, 4.956, 21.73], [8.768, 4.956, 21.73], [7.268, 7.61, 21.73], [10.041, 7.61, 21.73], [8.542, 10.264, 21.73], [11.315, 10.264, 21.73], [9.816, 12.918, 21.73], [7.042, 12.918, 21.73]]}, "structure_relaxed_by_DFT": {"cell_angstrom": [[5.548, 0.0, 0.0], [2.322, 10.616, 0.0], [0.0, 0.0, 27.23]], "elements": ["Zr", "Zr", "O", "O", "O", "O", "O", "O", "O", "O", "Si", "Si", "Si", "Si", "O", "O", "O", "O", "O", "O", "O", "O", "Zr", "Zr", "Zr", "Zr", "O", "O", "O", "O", "O", "O", "O", "O", "Si", "Si", "Si", "Si", "O", "O", "O", "O", "O", "O", "O", "O", "Zr", "Zr", "Ti", "Ti", "Ti", "Ti", "Ti", "Ti", "Ti", "Ti", "Ti", "Ti", "Ti", "Ti", "Ti", "Ti", "Ti", "Ti", "Ti", "Ti", "Ti", "Ti", "Ti", "Ti", "Ti", "Ti", "Ti", "Ti", "Ti", "Ti", "Ti", "Ti", "Ti", "Ti"], "positions_angstrom": [[0.808, 1.458, 5.588], [4.743, 6.766, 5.588], [1.8, 3.21, 5.5], [5.735, 8.518, 5.5], [3.356, 5.307, 5.5], [7.29, 10.615, 5.5], [4.733, 2.661, 5.89], [3.12, 7.969, 5.89], [2.374, 0.297, 6.271], [6.309, 5.605, 6.271], [2.102, 4.612, 6.243], [6.036, 9.92, 6.243], [4.793, 2.616, 7.475], [3.18, 7.924, 7.475], [0.576, 1.629, 7.636], [4.51, 6.937, 7.636], [2.226, 4.519, 7.909], [6.161, 9.827, 7.909], [3.516, 2.037, 8.271], [1.903, 7.345, 8.271], [4.976, 4.005, 8.271], [3.363, 9.313, 8.271], [2.096, 0.502, 8.592], [6.031, 5.81, 8.592], [3.206, 3.772, 9.635], [7.192, 9.067, 9.654], [0.394, 0.253, 10.129], [4.276, 5.556, 10.063], [1.812, 2.218, 10.077], [5.763, 7.527, 10.056], [1.398, 5.09, 10.289], [5.439, 10.399, 10.318], [4.745, 2.605, 10.696], [3.192, 7.94, 10.684], [0.526, 1.676, 10.929], [4.468, 6.958, 10.854], [1.531, 4.979, 11.907], [5.669, 10.222, 11.906], [2.801, 3.978, 11.791], [6.94, 9.245, 11.826], [0.649, 1.653, 12.586], [4.624, 6.838, 12.488], [5.826, 4.361, 12.765], [4.535, 9.55, 12.842], [3.614, 0.894, 12.86], [1.915, 6.306, 12.735], [4.195, 2.918, 12.781], [2.879, 8.225, 12.852], [10.328, 5.693, 14.3], [7.542, 5.973, 14.762], [5.569, 8.429, 14.609], [8.336, 8.532, 15.375], [7.162, 11.164, 14.689], [9.949, 11.041, 14.441], [8.733, 13.811, 14.564], [11.48, 13.897, 15.33], [5.92, 4.642, 16.884], [8.648, 4.973, 17.18], [7.021, 7.389, 17.191], [9.994, 7.273, 17.004], [8.471, 10.242, 17.126], [11.23, 9.982, 16.852], [9.783, 12.603, 16.962], [7.093, 12.663, 17.155], [10.12, 5.899, 19.42], [7.346, 5.899, 19.42], [5.846, 8.553, 19.42], [8.62, 8.553, 19.42], [7.12, 11.207, 19.42], [9.894, 11.207, 19.42], [8.394, 13.861, 19.42], [11.168, 13.861, 19.42], [5.997, 5.014, 21.733], [8.77, 5.014, 21.733], [7.27, 7.668, 21.733], [10.044, 7.668, 21.733], [8.544, 10.322, 21.733], [11.318, 10.322, 21.733], [9.818, 12.976, 21.733], [7.045, 12.976, 21.733]]}, "notes_on_the_results": {"warnings": ["By PET-MAD's energies of known phases, these two would react, by 0.42 eV an atom. This is their contact before any new phase has grown."]}, "run_times": ["search of a film's placings with PET-MAD (80 atoms): 65 s on 16 vCPUs (Intel Xeon).", "r²SCAN+rVV10 relaxation of a slab, 5 runs (32 to 80 atoms): 82 to 373 s each on 16 vCPUs (AMD EPYC, Intel Xeon).", "r²SCAN+rVV10 levels of a slab (80 atoms): 54 s on 16 vCPUs (AMD EPYC)."]}